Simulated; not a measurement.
{"formula": "CsBeCrS3", "space_group": "Cmcm", "property": "effective masses", "method": {"name": "r²SCAN without spin–orbit coupling or phonons, as the bare bands' conductivity masses, averaged over each edge's carriers at 300 K", "program": "The DFT code and BoltzTraP2 26.3.1", "known_error": "We have no test on magnets, whose masses depend strongly on the functional."}, "notes": ["A carrier's mass is the harmonic mean over directions.", "The distance to the next band is the least at one k-point, among the states within 0.1 eV of the edge.", "The moments are held in their order, which a real crystal may have lost at 300 K. Another order, even of nearly the same energy, can halve or double a heavy mass.", "Values are capped at 50 mₑ. A heavier mass is only rough, and the interpolation's noise can make it far too light.", "Coordinates of k are in the reciprocal axes of the conventional cell.", "The remaining notes are on the crystal's structure and ground state.", "r²SCAN can choose the wrong magnetic order, or give one to a crystal that really has none."], "caution": "The crystal's structure or ground state is in some doubt; see the notes after the results.", "structure": {"cell": {"a": 3.611, "b": 15.368, "c": 9.458}, "sites": [["Cs", "4c", 0, 0.2594, 0.25], ["Be", "4c", 0, 0.5333, 0.25], ["Cr", "4a", 0, 0, 0], ["S", "4c", 0, 0.9531, 0.25], ["S", "8f", 0, 0.3997, 0.5593]], "relaxed_in": "r²SCAN", "starting_structure": "a calculated one from the Open Quantum Materials Database"}, "values": {"electron_mass_mₑ": 1.0, "electron_masses_by_direction_mₑ": {"along c": 0.35, "along a": 6.4, "along b": "over 50"}, "electron_density_of_states_mass_mₑ": 4.0, "effective_density_of_conduction_states_at_300_K_per_cm3": 2e+20, "conduction_bottom_at": "zone-boundary point k = (0.5, 0.5, 0)", "distance_to_the_next_conduction_band_of_its_spin_eV": 0.54, "hole_mass_mₑ": 1.8, "hole_masses_by_direction_mₑ": {"along a": 0.8, "along c": 2.8, "along b": 14}, "hole_density_of_states_mass_mₑ": 4.7, "effective_density_of_valence_states_at_300_K_per_cm3": 2.6e+20, "valence_top_at": "Γ", "distance_to_the_next_valence_band_of_its_spin_eV": 0.01}, "ground_state": {"method": "r²SCAN", "program": "dft", "energy_above_hull_meV_per_atom": 0, "magnetic_order": "antiferromagnetic"}, "notes_on_the_results": {"notes": ["Electrons, whose edge lies at the zone-boundary point k = (0.5, 0.5, 0): 0.35 mₑ along c, 6.44 along a and 800 along b, with a harmonic mean of 1.00. Their density-of-states mass, with all bands and valleys, is 4.00 mₑ. At the edge's own wavevector, the next band of its spin lies 0.93 eV higher. Among the states within 0.1 eV of the edge, that vertical distance falls to about 0.54 eV.", "The remaining notes are on the crystal's structure and ground state.", "Without a U, the gap in r²SCAN of a compound with moments on an open d shell can be several times too narrow."]}, "run_times": {"this_property": ["r²SCAN single point with band energies, 7 runs (12 atoms, 160 k-points, spin-polarised): from 11 s (bands at 1 k-point) to 25 s (bands at 69 k-points) on 16 vCPUs, summing to 1.9 min.", "BoltzTraP2, band interpolation and Boltzmann transport (12 atoms, 12 bands, 649 irreducible k-points): 32 s on 4 vCPUs (AMD EPYC).", "Together these used 33 vCPU-minutes."]}}